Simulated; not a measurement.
{"formula": "Pa8HfS17", "space_group": "C2/m", "property": "electric field gradients and quadrupole couplings", "method": {"name": "r²SCAN", "program": "dft", "known_error": "In our tests on 74 crystals, none a known magnet or with a U, 83 quadrupole couplings lay typically 10% from the measured ones, but small ones can be far off, and in four salts with nearly degenerate d orbitals Fe's Mössbauer splittings were mostly 1.6 to 3 times too large."}, "notes": ["The gradients are for atoms at rest. Vzz is the tensor's principal value of largest size. A coupling is the size of eQVzz/h, for the isotope's tabulated quadrupole moment Q (Stone, IAEA, INDC(NDS)-0833, 2021). A site's number counts its element's sites in the structure's order.", "Spin–orbit coupling is left out, which can move the gradients at and beside Pa and Hf. In our tests it moved some heavy elements' by next to nothing, and Bi's in Bi₂Se₃ by over half.", "The gradients are those of the magnetic state, whose order, uneven filling of the orbitals or slight distortion can give a site a gradient or an asymmetry that the structure's symmetry forbids. Where it makes a site's atoms differ, the largest is given. An NQR line leaves out the hyperfine field of that order, which would split it.", "The remaining notes are on the crystal's structure and ground state.", "Few compounds of Pa have been made, so a missing competing phase is likelier than usual.", "A partly filled 5f shell has several states in r²SCAN, and a calculation can end in one that is up to 0.1 eV per atom above the lowest, with another gap and another ranking of the magnetic orders.", "r²SCAN puts the filled 5f levels of protactinium too high and the empty ones too low, which can close a gap, and then makes its magnetic order unreliable.", "r²SCAN can give a metal moments that are too large, or that the real one lacks, and can choose the wrong order."], "caution": "Some of these results are doubtful; see the notes after them.", "values": {"sites": {"Pa1": {"Vzz_1e21_V_per_m2": null}, "Pa2": {"Vzz_1e21_V_per_m2": null}, "Pa3": {"Vzz_1e21_V_per_m2": null}, "Hf": {"Vzz_1e21_V_per_m2": -12.1, "asymmetry": 0.58, "isotope": "177Hf", "quadrupole_coupling_size_MHz": 984, "highest_NQR_line_MHz": 203}, "S1": {"Vzz_1e21_V_per_m2": -1.1, "asymmetry": 0.36, "Vzz_axis": "at 28° to its shortest bond (to Pa)", "isotope": "33S", "quadrupole_coupling_size_MHz": 1.85, "highest_NQR_line_MHz": 0.946}, "S2": {"Vzz_1e21_V_per_m2": -1.78, "asymmetry": 0.63, "Vzz_axis": "at 31° to its shortest bond (to Hf)", "isotope": "33S", "quadrupole_coupling_size_MHz": 2.99, "highest_NQR_line_MHz": 1.59}, "S3": {"Vzz_1e21_V_per_m2": 1.76, "asymmetry": 0.5, "Vzz_axis": "along b", "isotope": "33S", "quadrupole_coupling_size_MHz": 2.96, "highest_NQR_line_MHz": 1.54}, "S4": {"Vzz_1e21_V_per_m2": -2.16, "asymmetry": 0.6, "Vzz_axis": "at 64° to its shortest bond (to Pa)", "isotope": "33S", "quadrupole_coupling_size_MHz": 3.63, "highest_NQR_line_MHz": 1.92}, "S5": {"Vzz_1e21_V_per_m2": 0.61, "asymmetry": 0.9, "Vzz_axis": "along its bonds to Pa and S", "isotope": "33S", "quadrupole_coupling_size_MHz": 1.02, "highest_NQR_line_MHz": 0.575}, "S6": {"Vzz_1e21_V_per_m2": -1.19, "asymmetry": 0.6, "Vzz_axis": "at 42° to its shortest bond (to Pa)", "isotope": "33S", "quadrupole_coupling_size_MHz": 1.99, "highest_NQR_line_MHz": 1.05}, "S7": {"Vzz_1e21_V_per_m2": -0.99, "asymmetry": 0.76, "Vzz_axis": "at 67° to its shortest bond (to Hf)", "isotope": "33S", "quadrupole_coupling_size_MHz": 1.67, "highest_NQR_line_MHz": 0.91}}}, "structure": {"cell": {"a": 13.381, "b": 8.571, "c": 10.563, "beta": 101.37}, "sites": [["Pa", "4i", 0.2035, 0, 0.4618], ["Pa", "4i", 0.3204, 0, 0.9846], ["Pa", "8j", 0.0596, 0.2447, 0.6989], ["Hf", "2a", 0, 0, 0], ["S", "2c", 0, 0, 0.5], ["S", "4i", 0.0611, 0, 0.2341], ["S", "4i", 0.2117, 0, 0.7247], ["S", "4i", 0.3028, 0, 0.2479], ["S", "4i", 0.4803, 0, 0.8334], ["S", "8j", 0.1272, 0.3048, 0.4652], ["S", "8j", 0.1345, 0.1925, 0.9691]], "relaxed_in": "r²SCAN", "starting_structure": "a guess, made by putting other elements into another crystal's structure, and relaxing or resizing it with learned potentials"}, "ground_state": {"method": "r²SCAN", "program": "dft", "energy_above_hull_meV_per_atom": 0, "magnetic_order": "ferromagnetic"}, "notes_on_the_results": {"notes": ["In 10²¹ V/m², Vzz comes out as −9.43 (asymmetry 0.43) at Pa1, +15.1 (asymmetry 0.17) at Pa2 and −7.41 (asymmetry 0.98) at Pa3. That isn't given as a value, since the f shell may be partly filled, and this calculation can't be relied on for which of its orbitals are filled.", "By Löwdin's projections, S2's p orbital along the axis of Vzz holds 1.52 electrons, and the two across it 1.49 each on average; S3's p orbital along the axis of Vzz holds 1.51 electrons, and the two across it 1.51 each on average; S4's p orbital along the axis of Vzz holds 1.53 electrons, and the two across it 1.49 each on average. These counts move charge from anions to cations, so they compare only between sites with like neighbours, and to about 0.03 electron. In our tests an imbalance of under 0.2 electron followed the gradient poorly.", "At Hf, a coarser mesh of k-points may change the gradient by up to a quarter, or by 0.04 × 10²¹ V/m² where it is small.", "Where the asymmetry is near 1, Vzz's sign and axis say little.", "The remaining notes are on the crystal's structure and ground state.", "The ground state's moments on protactinium are the spins alone, without the orbital moments that spin–orbit coupling brings. The real moments on protactinium, and their order, may be quite different, or they may vanish.", "Spin–orbit coupling takes the ground state's density of states at the Fermi level from 0.54 to 0.73 per eV per atom. So large a change may come from a sharp peak, and is then unreliable."]}, "run_times": {"this_property": ["r²SCAN single point with electric field gradients (26 atoms, 192 k-points, spin-polarised): 7.8 min on 32 vCPUs (AMD EPYC).", "r²SCAN single point with electric field gradients (26 atoms, 90 k-points, spin-polarised): 15 min on 16 vCPUs (Intel Xeon).", "r²SCAN single point (26 atoms, 192 k-points, spin-polarised): 6.3 min on 32 vCPUs (AMD EPYC).", "Together these used 12 vCPU-hours."]}}